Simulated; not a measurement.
{"formula": "Ta6Nb5", "space_group": "C2/m", "property": "optical response and colour of a metal", "method": {"name": "r²SCAN", "program": "dft", "known_error": "In our tests on 21 metals, its reflectance near 633 nm missed the measured one by 4 percentage points in the median, but by 19 to 28 in copper, TiN and AuAl₂, and in an earlier test by 38 in VN."}, "notes": ["The spectrum is that of independent particles, without local fields or spin–orbit coupling. The free electrons' damping isn't calculated, but taken as 0.1 eV. The transitions between bands are smeared by 0.1 eV, and their lifetimes, which would smooth peaks and dips, are left out.", "A reflectance is a flat surface's at normal incidence, and the colour is that of its mirror reflection in daylight. They and ε are means over polarisations. The film is free-standing and has that mean ε, and the sunlight is AM1.5G. The sphere is far smaller than the wavelength, and a value for a range is a mean over photon energy. The dip is the lowest clear local minimum from 390 to 750 nm, and its place is only rough.", "The lowest plasmon is taken as the first energy at which ε₁ rises through zero with an ε₂ under 2, or under 5 if that zero is sharp. The strongest peak of energy loss can lie far higher. Over 8 eV ε₁ often grazes zero, so the plasmon can be many eV wide, and another zero could have counted. Its energy hasn't been tested against measurement."], "values": {"unscreened_plasma_energy_of_free_electrons_eV": 7.09, "least_unscreened_plasma_energy_over_polarisations_eV": 6.84, "polarisation_of_plasmon_and_onset": "none, as they are those of the mean ε", "lowest_plasmon_eV": 13.74, "interband_onset_eV": null, "reflectance_percent": {"450 nm": 49, "550 nm": 44, "633 nm": 50, "650 nm": 53}, "permittivity_at_633_nm": {"ε1": -2.9, "ε2": 10}, "dip_in_reflectance": {"wavelength_nm": 560, "reflectance_percent": 44}, "interband_ε2": {"0.5 eV": 50, "0.75 eV": 14, "1 eV": 9.8, "1.25 eV": 10, "1.5 eV": 10, "2 eV": 10, "3 eV": 18, "5 eV": 20}, "plasmonic_quality_−ε1/ε2_at_633_nm": 0.28, "colour_CIELAB": {"L*": 73, "a*": 4, "b*": -4, "C*": 5}, "sunlight_absorbed_by_an_opaque_piece_percent": 31, "daylight_through_a_10_nm_film_percent": 33, "width_of_hyperbolic_range_eV": 0.0, "absorption_of_a_small_sphere_in_water_um2_per_um3": {"400 to 700 nm": 16, "700 to 1350 nm": 4.1}, "mean_interband_ε2_from_800_to_2500_nm": 14}, "structure": {"cell": {"a": 13.646, "b": 4.688, "c": 7.176, "beta": 120.15}, "sites": [["Ta", "4i", 0.0883, 0, 0.4513], ["Ta", "4i", 0.1824, 0, 0.911], ["Ta", "4i", 0.4516, 0, 0.2696], ["Nb", "2a", 0, 0, 0], ["Nb", "4i", 0.2745, 0, 0.3664], ["Nb", "4i", 0.362, 0, 0.8132]], "relaxed_in": "r²SCAN", "starting_structure": "a calculated one from the Alexandria database"}, "ground_state": {"method": "r²SCAN", "program": "dft", "energy_above_hull_meV_per_atom": 5, "magnetic_order": "none"}, "notes_on_the_results": {"notes": ["The DFT code found the electrons' ground state again for the spectrum, with its own PAW datasets, at the structure that an earlier build had relaxed. The spectrum's ε₁ includes, at each photon energy, the part from the empty bands above those that are summed, and from the atoms' cores where their datasets allow that.", "The free electrons' plasma energy is 7.09 eV (7.4 at 12° from c, 7.1 along b and 6.8 at 19° from a). The mean ε₁ first rises through zero at 2.09 eV, but with an ε₂ of 12 that is too damped to count as a plasmon. The lowest zero that is sharp, or has little loss, is the plasmon at 13.74 eV.", "Up to 8 eV, the mean ε₂ of the transitions between bands has local peaks of 18 at 3.0 eV and 22 at 5.2 eV. It is already over 1 at 0.3 eV, the lowest energy that is looked at, so no onset is given. A clear window, in which it stays under 1 just above the plasmon, is looked for only where the plasmon lies under 5 eV.", "At 633 nm, depending on the polarisation, the reflectance runs from 48 to 51%, a contrast of 3 points.", "Between 0.5 and 5 eV, a small sphere of it in water absorbs with its most prominent peak at 1.93 eV, where its cross-section for each volume is 20 μm² per μm³ and ε is −4.2 + 10i for the polarisation that absorbs most. By 5 eV that cross-section has risen further, to 25. The sphere's plasmon needs ε₁ near −3.5 and a small ε₂.", "From 3.66 eV to 3.86 eV, ε₁ is negative for one polarisation and positive for another, and that is the widest of several such stretches. But to count as hyperbolic it has to be larger in size than ε₂ in both, and no such range is 0.05 eV wide. Within that stretch it comes nearest at 3.77 eV, where ε is −0.35 + 14i at 6° from c and 0.37 + 14i nearly perpendicular to the bc plane."]}, "run_times": {"this_property": ["r²SCAN single point with independent-particle optics (11 atoms, 288 k-points, 116 empty bands, k·p interpolation between 144 of the k-points): 1.9 min on 16 vCPUs (Intel Xeon)."]}}